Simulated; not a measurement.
{"formula": "Sb2Se3", "space_group": "Pnma", "property": "infrared spectrum", "method": {"name": "r²SCAN+rVV10, from the harmonic vibrations at Γ and the Born charges, with the response to a field in r²SCAN", "program": "dft", "known_error": "In our tests of r²SCAN on 200 measured infrared and Raman lines of 41 crystals, half of the frequencies were within 1.6% and nine in ten within 7%, soft ones worst, but no intensity was compared with a measurement."}, "notes": ["By symmetry, the optical modes are 10Ag + 5B1g + 10B2g + 5B3g, seen in Raman spectra alone; 9B1u + 4B2u + 9B3u, seen in infrared spectra alone; and 5Au, seen in neither.", "Only a few kinds of bond are examined in naming a mode's motion, so it may also stretch others.", "The lines are at their harmonic, transverse frequencies. Stability away from Γ wasn't calculated. Intensities are areas, averaged over directions and for a mole of the formula as it's written. A relative one has the largest as 100, and is null where symmetry forbids the line. Brackets give the direction of the field that is absorbed. Only the main shares of the kinetic energy are given.", "The values leave out spin–orbit coupling.", "The remaining notes are on the crystal's structure and ground state.", "A crystal with this formula and space group has been made, but this one began from another, predicted structure, and needn't have the same arrangement of atoms."], "caution": "The crystal's structure or ground state is in some doubt; see the notes after the results.", "structure": {"cell": {"a": 12.352, "b": 3.83, "c": 12.606}, "sites": [["Sb", "4c", 0.0253, 0.25, 0.2429], ["Sb", "4c", 0.2585, 0.25, 0.0665], ["Se", "4c", 0.3853, 0.25, 0.5311], ["Se", "4c", 0.2333, 0.25, 0.2709], ["Se", "4c", 0.5165, 0.25, 0.8826]], "relaxed_in": "r²SCAN+rVV10", "starting_structure": "a calculated one from the Alexandria database"}, "values": {"infrared_active_lines": 22, "strongest_line_cm-1": 152, "its_intensity_km_per_mol": 496, "total_intensity_km_per_mol": 993, "highest_polar_longitudinal_frequency_cm-1": 233, "lines": [{"frequency_cm-1": 22, "symmetry": "B1g", "relative_intensity": null, "raman_active": true, "kinetic_energy": "Sb 52%, Se 48%"}, {"frequency_cm-1": 22, "symmetry": "Au", "relative_intensity": null, "raman_active": false, "kinetic_energy": "Se 51%, Sb 49%"}, {"frequency_cm-1": 30, "symmetry": "Ag", "relative_intensity": null, "raman_active": true, "kinetic_energy": "Se 51%, Sb 49%"}, {"frequency_cm-1": 30, "symmetry": "B3u (∥ a)", "relative_intensity": 3, "raman_active": false, "kinetic_energy": "Se 51%, Sb 49%"}, {"frequency_cm-1": 31, "symmetry": "B3g", "relative_intensity": null, "raman_active": true, "kinetic_energy": "Se 57%, Sb 43%"}, {"frequency_cm-1": 32, "symmetry": "B2g", "relative_intensity": null, "raman_active": true, "kinetic_energy": "Sb 56%, Se 44%"}, {"frequency_cm-1": 36, "symmetry": "Au", "relative_intensity": null, "raman_active": false, "kinetic_energy": "Sb 65%, Se 35%"}, {"frequency_cm-1": 36, "symmetry": "B2u (∥ b)", "relative_intensity": 0, "raman_active": false, "kinetic_energy": "Sb 63%, Se 37%"}, {"frequency_cm-1": 37, "symmetry": "Ag", "relative_intensity": null, "raman_active": true, "kinetic_energy": "Se 55%, Sb 45%"}, {"frequency_cm-1": 39, "symmetry": "B3u (∥ a)", "relative_intensity": 0, "raman_active": false, "kinetic_energy": "Se 51%, Sb 49%"}, {"frequency_cm-1": 40, "symmetry": "Ag", "relative_intensity": null, "raman_active": true, "kinetic_energy": "Sb 55%, Se 45%"}, {"frequency_cm-1": 41, "symmetry": "B1u (∥ c)", "relative_intensity": 0, "raman_active": false, "kinetic_energy": "Sb 58%, Se 42%"}, {"frequency_cm-1": 44, "symmetry": "B1g", "relative_intensity": null, "raman_active": true, "kinetic_energy": "Sb 68%, Se 32%"}, {"frequency_cm-1": 44, "symmetry": "B3g", "relative_intensity": null, "raman_active": true, "kinetic_energy": "Sb 69%, Se 31%"}, {"frequency_cm-1": 50, "symmetry": "B1u (∥ c)", "relative_intensity": 0, "raman_active": false, "kinetic_energy": "Se 51%, Sb 49%"}, {"frequency_cm-1": 50, "symmetry": "B2g", "relative_intensity": null, "raman_active": true, "kinetic_energy": "Sb 57%, Se 43%"}, {"frequency_cm-1": 54, "symmetry": "B2g", "relative_intensity": null, "raman_active": true, "kinetic_energy": "Se 55%, Sb 45%"}, {"frequency_cm-1": 62, "symmetry": "B2u (∥ b)", "relative_intensity": 0, "raman_active": false, "kinetic_energy": "Se 85%, Sb 15%"}, {"frequency_cm-1": 63, "symmetry": "B1g", "relative_intensity": null, "raman_active": true, "kinetic_energy": "Se 83%, Sb 17%"}, {"frequency_cm-1": 63, "symmetry": "Au", "relative_intensity": null, "raman_active": false, "kinetic_energy": "Se 84%, Sb 16%"}, {"frequency_cm-1": 66, "symmetry": "B3g", "relative_intensity": null, "raman_active": true, "kinetic_energy": "Se 74%, Sb 26%"}, {"frequency_cm-1": 66, "symmetry": "B1u (∥ c)", "relative_intensity": 2, "raman_active": false, "kinetic_energy": "Se 72%, Sb 28%"}, {"frequency_cm-1": 71, "symmetry": "B2g", "relative_intensity": null, "raman_active": true, "kinetic_energy": "Se 73%, Sb 27%"}, {"frequency_cm-1": 74, "symmetry": "B3u (∥ a)", "relative_intensity": 0, "raman_active": false, "kinetic_energy": "Se 67%, Sb 33%"}, {"frequency_cm-1": 81, "symmetry": "Ag", "relative_intensity": null, "raman_active": true, "kinetic_energy": "Se 71%, Sb 29%"}, {"frequency_cm-1": 93, "symmetry": "B2g", "relative_intensity": null, "raman_active": true, "kinetic_energy": "Se 80%, Sb 20%"}, {"frequency_cm-1": 93, "symmetry": "B1u (∥ c)", "relative_intensity": 0, "raman_active": false, "kinetic_energy": "Se 78%, Sb 22%"}, {"frequency_cm-1": 96, "symmetry": "B3u (∥ a)", "relative_intensity": 1, "raman_active": false, "kinetic_energy": "Se 74%, Sb 26%"}, {"frequency_cm-1": 96, "symmetry": "Ag", "relative_intensity": null, "raman_active": true, "kinetic_energy": "Se 77%, Sb 23%"}, {"frequency_cm-1": 112, "symmetry": "B2g", "relative_intensity": null, "raman_active": true, "kinetic_energy": "Se 62%, Sb 38%"}, {"frequency_cm-1": 112, "symmetry": "Ag", "relative_intensity": null, "raman_active": true, "kinetic_energy": "Se 53%, Sb 47%"}, {"frequency_cm-1": 112, "symmetry": "B3u (∥ a)", "relative_intensity": 5, "raman_active": false, "kinetic_energy": "Se 63%, Sb 37%"}, {"frequency_cm-1": 115, "symmetry": "B1u (∥ c)", "relative_intensity": 0, "raman_active": false, "kinetic_energy": "Se 64%, Sb 36%"}, {"frequency_cm-1": 152, "symmetry": "B2u (∥ b)", "relative_intensity": 100, "raman_active": false, "kinetic_energy": "Se 60%, Sb 40%", "motion": "stretches Sb–Se"}, {"frequency_cm-1": 155, "symmetry": "Au", "relative_intensity": null, "raman_active": false, "kinetic_energy": "Se 65%, Sb 35%", "motion": "stretches Sb–Se"}, {"frequency_cm-1": 157, "symmetry": "B1g", "relative_intensity": null, "raman_active": true, "kinetic_energy": "Se 64%, Sb 36%", "motion": "stretches Sb–Se"}, {"frequency_cm-1": 161, "symmetry": "B3g", "relative_intensity": null, "raman_active": true, "kinetic_energy": "Se 69%, Sb 31%", "motion": "stretches Sb–Se"}, {"frequency_cm-1": 161, "symmetry": "Au", "relative_intensity": null, "raman_active": false, "kinetic_energy": "Se 65%, Sb 35%", "motion": "stretches Sb–Se"}, {"frequency_cm-1": 165, "symmetry": "B2u (∥ b)", "relative_intensity": 0, "raman_active": false, "kinetic_energy": "Se 69%, Sb 31%", "motion": "stretches Sb–Se"}, {"frequency_cm-1": 166, "symmetry": "B3g", "relative_intensity": null, "raman_active": true, "kinetic_energy": "Se 69%, Sb 31%", "motion": "stretches Sb–Se"}, {"frequency_cm-1": 169, "symmetry": "B1g", "relative_intensity": null, "raman_active": true, "kinetic_energy": "Se 72%, Sb 28%", "motion": "stretches Sb–Se"}, {"frequency_cm-1": 184, "symmetry": "Ag", "relative_intensity": null, "raman_active": true, "kinetic_energy": "Se 61%, Sb 39%", "motion": "stretches Sb–Se"}, {"frequency_cm-1": 187, "symmetry": "B3u (∥ a)", "relative_intensity": 35, "raman_active": false, "kinetic_energy": "Se 62%, Sb 38%", "motion": "stretches Sb–Se"}, {"frequency_cm-1": 191, "symmetry": "B1u (∥ c)", "relative_intensity": 11, "raman_active": false, "kinetic_energy": "Se 64%, Sb 36%", "motion": "stretches Sb–Se"}, {"frequency_cm-1": 194, "symmetry": "B2g", "relative_intensity": null, "raman_active": true, "kinetic_energy": "Se 66%, Sb 34%", "motion": "stretches Sb–Se"}, {"frequency_cm-1": 203, "symmetry": "Ag", "relative_intensity": null, "raman_active": true, "kinetic_energy": "Se 67%, Sb 33%", "motion": "stretches Sb–Se"}, {"frequency_cm-1": 204, "symmetry": "B3u (∥ a)", "relative_intensity": 26, "raman_active": false, "kinetic_energy": "Se 65%, Sb 35%", "motion": "stretches Sb–Se"}, {"frequency_cm-1": 219, "symmetry": "Ag", "relative_intensity": null, "raman_active": true, "kinetic_energy": "Se 65%, Sb 35%", "motion": "stretches Sb–Se"}, {"frequency_cm-1": 221, "symmetry": "B1u (∥ c)", "relative_intensity": 7, "raman_active": false, "kinetic_energy": "Se 60%, Sb 40%", "motion": "stretches Sb–Se"}, {"frequency_cm-1": 222, "symmetry": "B3u (∥ a)", "relative_intensity": 0, "raman_active": false, "kinetic_energy": "Se 63%, Sb 37%", "motion": "stretches Sb–Se"}, {"frequency_cm-1": 223, "symmetry": "B1u (∥ c)", "relative_intensity": 4, "raman_active": false, "kinetic_energy": "Se 57%, Sb 43%", "motion": "stretches Sb–Se"}, {"frequency_cm-1": 225, "symmetry": "B2g", "relative_intensity": null, "raman_active": true, "kinetic_energy": "Se 56%, Sb 44%", "motion": "stretches Sb–Se"}, {"frequency_cm-1": 229, "symmetry": "B1u (∥ c)", "relative_intensity": 3, "raman_active": false, "kinetic_energy": "Se 62%, Sb 38%", "motion": "stretches Sb–Se"}, {"frequency_cm-1": 229, "symmetry": "B2g", "relative_intensity": null, "raman_active": true, "kinetic_energy": "Se 61%, Sb 39%", "motion": "stretches Sb–Se"}, {"frequency_cm-1": 232, "symmetry": "B3u (∥ a)", "relative_intensity": 1, "raman_active": false, "kinetic_energy": "Se 55%, Sb 45%", "motion": "stretches Sb–Se"}, {"frequency_cm-1": 235, "symmetry": "B2g", "relative_intensity": null, "raman_active": true, "kinetic_energy": "Se 60%, Sb 40%", "motion": "stretches Sb–Se"}, {"frequency_cm-1": 236, "symmetry": "Ag", "relative_intensity": null, "raman_active": true, "kinetic_energy": "Se 55%, Sb 45%", "motion": "stretches Sb–Se"}]}, "ground_state": {"method": "r²SCAN+rVV10", "program": "dft", "energy_above_hull_meV_per_atom": 68, "magnetic_order": "none"}, "notes_on_the_results": {"notes": ["The Born charges, as means over directions and each element's atoms, are 2.83 for Sb and −1.89 for Se. A line's dipole needn't follow from the mean Born charges, since their principal values run from 1.01 to 3.98 for Sb and from −3.41 to −0.35 for Se.", "The remaining notes are on the crystal's structure and ground state.", "The crystal's relaxation moved far from the starting structure.", "The crystal lies 68 meV per atom above another structure of this formula, a measured one (COD 1537807) in space group Pnma too but with its atoms arranged differently.", "In r²SCAN+rVV10, a gap as narrow as this crystal's is often half the real one, or less."]}, "run_times": {"this_property": ["r²SCAN+rVV10 finite-difference Γ-point phonons with their ground state (20 atoms, 90 k-points): 12 min on 16 vCPUs (Intel Xeon).", "r²SCAN DFPT permittivity and Born charges with their ground state (20 atoms, 90 k-points, further k-points of its own for the field's response): 5.8 min on 16 vCPUs (Intel Xeon).", "Together these used 4.9 vCPU-hours."]}}